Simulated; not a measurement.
{"property": "formation energy and charge levels of a defect in a 2D semiconductor or insulator", "host": "monolayer WS₂ (2H) under 2% biaxial tension", "formula": "WS2", "defect": "Mn on a site of W", "symbol": "Mn_W", "series": ["Atoms on a site of W, in monolayer WS₂ under 2% biaxial tension, with what is put in changing", "Mn_W in monolayer WS₂, with the biaxial strain changing"], "method": "Plane-wave PAW DFT in our DFT code, on a free-standing monolayer that repeats only in its plane, with no symmetry and no vibrations. r²SCAN+rVV10 made 81 rough relaxations in a cell of 48 sites at one k-point, from different sites, remade bonds, random moves and net spins, and from the lowest neutral shapes among 120 relaxations in a learned potential. The search had no starts from the learned potential PET-MAD. In 3,051 other cases its starts gave a neutral form over 0.1 eV (4% of a typical gap) below the other first starts' in 1.0%, and such a form of another defect in 2.4%. That test covered only neutral states. r²SCAN+rVV10 relaxed the lowest few at each charge in the main cell of 108 sites at Γ, and HSE06, which has no dispersion here, relaxed the lowest few of those, and each charge's shape at the next. r²SCAN+rVV10 also tried HSE06's lowest. rev-vdW-DF2 relaxed only r²SCAN+rVV10's lowest, or failing that HSE06's. Each of these three functionals has its own lattice, which is strained and held. Forces were brought under 0.025 eV/Å. The charges from −2 to +2 were tried. The screened hybrid is a single point on HSE06's structure. It is r²SCAN with a share of exact exchange that follows the sheet's calculated screening, from 6% at short range to 100% at long range. Spin–orbit coupling is only in the values that name it, which are single points with any moment along the normal. Each listed charge's lowest state in the main cell was tested by our DFT code's search for lower electronic states. A charged cell is corrected to a lone defect by our own form of the dielectric-slab correction (after Komsa and others, Phys. Rev. X 4, 031044), with r²SCAN+rVV10's static polarisabilities and the far atoms' potentials.", "lab_check_and_known_error": "This kind missed its lab check for levels, sites and ionisation energies, and passed it for the type of doping. The levels were measured by tunnelling in Mo and W dichalcogenides on substrates, while these sheets are free, and are themselves uncertain by 0.1 to 0.35 eV. With spin–orbit shifts added, HSE06's one-electron levels missed 21 measured depths by 0.30 eV on average (14% of the gap, against a mark of 10%), mostly by being shallower, and ordered 87% of clearly different pairs rightly. Its charge transition levels missed 12 by 0.29 eV (15%), the screened hybrid's by 0.27 (14%), and both ordered only 55% rightly. HSE06 had the measured type of doping in 24 of 26 cases, and the site, shape or spin in 10 of 14, some of them measured on thicker crystals, and two hosts' ionisation energies missed by 3% on average. Before doubtful measurements were set aside those were 25 of 29, 10 of 15 and, for three hosts, 6%. No formation energy was checked against a measurement. In r²SCAN+rVV10, and mostly in Mo and W dichalcogenides, a cell about twice as large moved formation energies and levels by 0.02 eV on average (under 1% of the mean energy or gap), though a shallow carrier's can move by 0.2. In that functional VASP repeated 49 formation energies to 0.02 eV on average (0.7% of their mean size), and 99 levels to under 0.01 eV (0.3% of the gap). In 59 cases from across this kind, a search with three times the starts found an HSE06 state that was over 0.1 eV lower (4% of a typical gap) at 10 of 195 charges, by up to 0.85 eV, though at none in a Mo or W dichalcogenide.", "definitions": "A defect counts as named while its guests stay near their sites and no other atom leaves its own by most of a bond. Other defects of the same atoms, such as swaps, weren't searched in full. Charge transition levels are thermodynamic, between the lowest shapes and spins found at each charge, and include the weakly screened energy of charging a sheet in vacuum. Of the band gaps, only the screened hybrid's and G₀W₀'s have that energy too, so a level just beyond another method's edge (a negative depth) can be inside a free sheet's gap. The screened hybrid's depths can be a few tenths of an eV too large, as its gap is mostly wider than G₀W₀'s and lacks spin–orbit coupling. A substrate or a dielectric would narrow the gap, and make donors and acceptors shallower. A carrier spreads over the cell if its mean weight on the outer half of the atoms is over 60% of that on all. A charge that is only such a carrier isn't counted, and a method that doesn't hold a charge has no value for its levels. A defect that is positive at mid-gap acts as a donor, and one that is negative as an acceptor, while a neutral one may still be a deep trap. There two charges are given where a level lies within 0.1 eV, and a neutral defect's spread carrier counts as given up. The screening length is 2π times the in-plane polarisability. One-electron levels are Kohn–Sham eigenvalues above that method's valence band, aligned by the far atoms with no charge correction. They're among the ten bands on either side of the last filled one, less those that spread over the cell. Without spin or spin–orbit coupling each holds two electrons. HSE06's solid reservoirs have r²SCAN+rVV10's cells, which are scaled to its own minimum unless they hold layers, chains or molecules. In a limit that is rich in one of the host's elements, the monolayer sets the other's, and no further compound is considered. A method in which the monolayer is unstable against its elements has no such limits. Heights count from the bent sheet, and nearest atoms are in Å from the defect's middle, with z along the normal. Moments are Hirshfeld's. A small v is a vacancy.", "notes": ["The functionals differ over magnetic metals, and HSE06 suits them least, so formation energies from metallic Mn are less sure, though the levels don't rest on that. In HSE06, r²SCAN+rVV10 and rev-vdW-DF2 that metal has 4.0, 2.8 and 0.5 μB, and a cohesion of 2.3, 3.3 and 4.0 eV an atom.", "Mn_W(+1) has opposed moments in HSE06, which favours them, so it may be a broken-symmetry stand-in for the true spin state. Its largest moment is 2.9 μB there, and 1.8 in r²SCAN+rVV10.", "Mn_W(+1) ended with other moments in rev-vdW-DF2 than it started with.", "Mn_W(0) has opposed moments in HSE06, which favours them, so it may be a broken-symmetry stand-in for the true spin state. Its largest moment is 3.4 μB there, and 2.0 in r²SCAN+rVV10.", "Mn_W(0) ended with other moments in rev-vdW-DF2 than it started with.", "Mn_W(-1) has opposed moments in HSE06, which favours them, so it may be a broken-symmetry stand-in for the true spin state. Its largest moment is 3.4 μB there, and 2.2 in r²SCAN+rVV10.", "At the charge +2, r²SCAN+rVV10 didn't hold a further hole at the defect.", "In HSE06 the level to the charge -2 lies well inside the conduction band, and isn't listed."], "host_values": {"lattice_constants_Å": {"HSE06": [3.222], "r²SCAN+rVV10": [3.233], "rev-vdW-DF2": [3.237]}, "bonds_in_HSE06_Å": {"W–S": [2.41]}, "band_gap_eV": {"HSE06": 1.87, "screened hybrid": 2.42, "r²SCAN+rVV10": 1.47, "rev-vdW-DF2": 1.45, "r²SCAN+rVV10 with spin–orbit coupling": 1.43}, "valence_band_from_the_vacuum_eV": {"HSE06": -6.02, "screened hybrid": -6.32, "r²SCAN+rVV10": -5.82, "rev-vdW-DF2": -5.87, "r²SCAN+rVV10 with spin–orbit coupling": -5.79}, "static_screening_length_in_r²SCAN+rVV10_Å": 39.2, "formation_energy_eV_per_formula_unit": {"HSE06": -2.7, "r²SCAN+rVV10": -2.51, "rev-vdW-DF2": -2.45}}, "formation_energy_when_neutral_eV": {"from α-Mn and bcc W": {"HSE06": 2.59, "r²SCAN+rVV10": 1.98, "rev-vdW-DF2": 1.87}, "on the two limits": "They are lower bounds, since a guest's own compounds with the host's elements may form first, which can raise them by several eV.", "W-rich, with Mn from α-Mn": {"HSE06": 2.59, "r²SCAN+rVV10": 1.98, "rev-vdW-DF2": 1.87}, "S-rich, with Mn from α-Mn": {"HSE06": -0.11, "r²SCAN+rVV10": -0.53, "rev-vdW-DF2": -0.58}}, "charge_with_the_Fermi_level_at_mid_gap": {"HSE06": "0", "screened hybrid": "0", "r²SCAN+rVV10": "0", "rev-vdW-DF2": "0"}, "charges_stable_within_the_gap": {"HSE06": [1, 0, -1], "screened hybrid": [1, 0, -1]}, "charge_transition_levels": [{"transition": "(+1/0)", "from_the_vacuum_eV": {"HSE06": -5.85, "screened hybrid": -5.68, "r²SCAN+rVV10": -5.58, "rev-vdW-DF2": -5.46, "r²SCAN+rVV10 with spin–orbit coupling": -5.57}, "above_the_valence_band_eV": {"HSE06": 0.18, "screened hybrid": 0.64, "r²SCAN+rVV10": 0.23, "rev-vdW-DF2": 0.41, "r²SCAN+rVV10 with spin–orbit coupling": 0.22}, "below_the_conduction_band_eV": {"HSE06": 1.7, "screened hybrid": 1.78, "r²SCAN+rVV10": 1.24, "rev-vdW-DF2": 1.04, "r²SCAN+rVV10 with spin–orbit coupling": 1.21}}, {"transition": "(0/-1)", "from_the_vacuum_eV": {"HSE06": -4.66, "screened hybrid": -4.67, "r²SCAN+rVV10": -4.63, "rev-vdW-DF2": -4.53, "r²SCAN+rVV10 with spin–orbit coupling": -4.62}, "above_the_valence_band_eV": {"HSE06": 1.36, "screened hybrid": 1.65, "r²SCAN+rVV10": 1.19, "rev-vdW-DF2": 1.34, "r²SCAN+rVV10 with spin–orbit coupling": 1.17}, "below_the_conduction_band_eV": {"HSE06": 0.51, "screened hybrid": 0.77, "r²SCAN+rVV10": 0.28, "rev-vdW-DF2": 0.11, "r²SCAN+rVV10 with spin–orbit coupling": 0.26}}], "agreement_of_the_methods": "HSE06, r²SCAN+rVV10 and rev-vdW-DF2 agree on the sign of the formation energy from the elements, and span 0.72 eV, or 28% of the largest. HSE06, screened hybrid, r²SCAN+rVV10 and rev-vdW-DF2 agree on its charge at mid-gap. From the vacuum, the 4 functionals' (+1/0) levels span 0.39 eV, or 21% of HSE06's gap. From the vacuum, the 4 functionals' (0/-1) levels span 0.14 eV, or 7% of HSE06's gap.", "states": [{"charge": 1, "method": "HSE06", "net_spin_μB": 0, "structure": "One Mn lies on a site of W, with 6 S at 2.36 Å and 6 W at 3.26 Å.", "largest_moments_μB": ["Mn 2.86", "W -0.28", "W -0.28", "W -0.28", "W -0.28", "W -0.28", "W -0.28"], "Bader_charges_e": ["Mn +1.13"], "one_electron_levels_in_the_gap_eV": {"HSE06": ["1.04 (×2): up, empty, 57% on W, 36% on S, 7% on Mn", "1.21 (×3): up, empty, 55% on S, 24% on W, 21% on Mn"], "r²SCAN+rVV10 with spin–orbit coupling": ["0.63: empty", "0.74 (×2): empty", "1.05 (×2): empty", "1.21: empty"]}, "charge_correction_eV": 0.75, "nearest_atoms": ["Mn 0.00 0.00 0.00", "S 0.00 1.83 1.49", "S 0.00 1.83 -1.49", "S 1.59 -0.92 1.49", "S -1.59 -0.92 1.49", "S -1.59 -0.92 -1.49", "S 1.59 -0.92 -1.49", "W 3.26 -0.01 0.00", "W -1.64 -2.82 0.00", "W -1.62 2.83 0.00", "W 1.64 -2.82 0.00", "W 1.62 2.83 0.00", "W -3.26 -0.01 0.00"], "next_states_found": [{"higher_by_eV": {"HSE06": 0.26}, "net_spin_μB": 2, "structure": "One Mn lies 0.20 Å sideways from a site of W, with 6 S at 2.35 (×4) and 2.66 (×2) Å and 6 W at 3.12 (×2), 3.27 (×2) and 3.46 (×2) Å. Its moments are opposed (a broken-symmetry state), so this isn't a true gap between multiplets."}, {"higher_by_eV": {"HSE06": 0.41}, "net_spin_μB": 2, "structure": "One Mn lies 0.15 Å sideways from a site of W, with 6 S at 2.33 (×2) and 2.39 (×4) Å and 6 W at 3.16 (×2), 3.25 (×2) and 3.43 (×2) Å. Its moments are opposed (a broken-symmetry state), so this isn't a true gap between multiplets."}]}, {"charge": 0, "method": "HSE06", "net_spin_μB": 1, "structure": "One Mn lies 0.18 Å sideways from a site of W, with 6 S at 2.35 (×4) and 2.62 (×2) Å and 6 W at 3.13 (×2), 3.26 (×2) and 3.42 (×2) Å.", "largest_moments_μB": ["Mn 3.35", "W -0.35", "W -0.35", "W -0.27", "W -0.27", "W -0.26", "W -0.26"], "Bader_charges_e": ["Mn +1.19"], "one_electron_levels_in_the_gap_eV": {"HSE06": ["0.08: up, filled, 81% on S, 15% on Mn", "1.24 (×2): up, empty, 57% on W, 36% on S, 7% on Mn", "1.52: up, empty, 66% on W, 30% on S", "1.61: up, empty, 60% on S, 34% on Mn, 5% on W", "0.13: down, filled, 55% on W, 38% on S, 7% on Mn"], "r²SCAN+rVV10 with spin–orbit coupling": ["0.11: filled", "0.47: filled", "0.87: empty", "0.98: empty", "1.16: empty", "1.31: empty"]}, "nearest_atoms": ["Mn 0.00 0.00 0.00", "S -0.14 1.80 1.52", "S 1.48 -1.02 -1.51", "S 1.49 -1.02 1.52", "S -0.14 1.80 -1.52", "S -1.83 -1.06 1.53", "S -1.83 -1.06 -1.54", "W 3.12 -0.10 0.00", "W 1.47 2.76 0.00", "W -1.76 2.75 0.00", "W 1.50 -2.90 0.00", "W -3.42 -0.13 0.00", "W -1.82 -2.90 0.00"], "next_states_found": [{"higher_by_eV": {"HSE06": 0.23}, "net_spin_μB": 1, "structure": "One Mn lies 0.10 Å sideways from a site of W, with 6 S at 2.34 (×2) and 2.36 (×4) Å and 6 W at 3.19 (×2), 3.24 (×2) and 3.35 (×2) Å. Its moments are opposed (a broken-symmetry state), so this isn't a true gap between multiplets."}, {"higher_by_eV": {"HSE06": 0.28}, "net_spin_μB": 3, "structure": "One Mn lies 0.27 Å sideways from a site of W, with 6 S at 2.32 (×2), 2.38 (×2), 2.65 and 2.67 Å and 6 W at 3.04, 3.11, 3.19, 3.40, 3.43 and 3.55 Å."}]}, {"charge": -1, "method": "HSE06", "net_spin_μB": 2, "structure": "One Mn lies 0.23 Å sideways from a site of W, with 6 S at 2.34 (×4) and 2.62 (×2) Å and 6 W at 3.07, 3.10, 3.23, 3.33, 3.42 and 3.49 Å.", "largest_moments_μB": ["Mn 3.37", "W -0.38", "W -0.28", "W -0.23", "W -0.16", "S -0.08", "S -0.08"], "Bader_charges_e": ["Mn +1.21"], "one_electron_levels_in_the_gap_eV": {"HSE06": ["0.28: up, filled, 81% on S, 14% on Mn", "0.72: up, filled, 59% on W, 36% on S, 5% on Mn", "1.49: up, empty, 53% on W, 38% on S, 9% on Mn", "1.55: up, empty, 65% on W, 31% on S, 5% on Mn", "0.09: down, filled, 62% on W, 32% on S, 6% on Mn", "0.46: down, filled, 56% on W, 36% on S, 8% on Mn"], "r²SCAN+rVV10 with spin–orbit coupling": ["0.15: filled", "0.25: filled", "0.65: filled", "0.73: filled", "1.15: empty", "1.36: empty"]}, "charge_correction_eV": 0.77, "nearest_atoms": ["Mn 0.00 0.00 0.00", "S 0.22 1.79 -1.50", "S 0.22 1.78 1.50", "S -1.46 -1.02 1.53", "S -1.46 -1.02 -1.53", "S 1.88 -1.01 -1.52", "S 1.88 -1.01 1.53", "W -3.07 -0.10 0.00", "W -1.38 2.78 0.00", "W -1.45 -2.88 0.00", "W 1.90 -2.84 0.00", "W 1.89 2.74 0.00", "W 3.49 -0.04 0.00"], "next_states_found": [{"higher_by_eV": {"HSE06": 0.22}, "net_spin_μB": 2, "structure": "One Mn lies 0.11 Å sideways from a site of W, with 6 S at 2.34 (×4) and 2.36 (×2) Å and 6 W at 3.17 (×2), 3.30 (×2) and 3.34 (×2) Å. Its moments are opposed (a broken-symmetry state), so this isn't a true gap between multiplets."}, {"higher_by_eV": {"HSE06": 0.26}, "net_spin_μB": 4, "structure": "One Mn lies 0.29 Å sideways from a site of W, with 6 S at 2.34 (×4) and 2.68 (×2) Å and 6 W at 3.04 (×2), 3.30, 3.33, 3.50 and 3.52 Å."}]}], "lowest_neutral_shapes_of_the_search": [{"method": "r²SCAN+rVV10, roughly, in the small cell", "above_the_lowest_eV": 0.0, "net_spin_μB": 1, "structure": "One Mn lies 0.11 Å sideways from a site of W, with 6 S at 2.33 (×2) and 2.35 (×4) Å and 6 W at 3.16 (×2), 3.24 (×2) and 3.37 (×2) Å."}, {"method": "r²SCAN+rVV10, roughly, in the small cell", "above_the_lowest_eV": 0.07, "net_spin_μB": 1, "structure": "One Mn lies 0.08 Å along the normal and 0.17 Å sideways from a site of W, with 6 S at 2.32 (×2), 2.35 (×2), 2.45 and 2.72 Å and 6 W at 3.11 (×2), 3.25 (×2) and 3.40 (×2) Å."}, {"method": "r²SCAN+rVV10, roughly, in the small cell", "above_the_lowest_eV": 0.92, "net_spin_μB": 5, "structure": "One Mn lies 0.34 Å sideways from a site of W, with 6 S at 2.32 (×4), 2.71 and 2.74 Å and 6 W at 2.97 (×2), 3.33 (×2) and 3.58 (×2) Å."}], "run_times": ["r²SCAN+rVV10 single point in our DFT code (48 atoms): 14 s on 4 vCPUs (AMD EPYC).", "r²SCAN+rVV10 rough relaxations of the search, up to eight in turn, in our DFT code, 19 runs (48 atoms): 45 to 1,241 s each on 4 vCPUs (AMD EPYC 9755).", "relaxations with a learned potential, and not DFT (48 atoms): 2 s on one shared H100.", "r²SCAN+rVV10 single point in our DFT code, 6 runs (108 atoms): 24 to 126 s each on 16 vCPUs (AMD EPYC, AMD EPYC 9755, Intel Xeon 6975P-C).", "r²SCAN+rVV10 relaxation in our DFT code, 14 runs (108 atoms): 123 to 227 s each on 16 vCPUs (AMD EPYC 9755, Intel Xeon 6975P-C).", "HSE06 single point in our DFT code (108 atoms): 12 s on one H200.", "HSE06 relaxation in our DFT code, 15 runs (108 atoms): 16 to 31 s each on one H100.", "HSE06 search for a lower electronic state in our DFT code, 4 runs (108 atoms): 39 to 44 s each on one H100.", "r²SCAN+rVV10 search for a lower electronic state in our DFT code, 6 runs (108 atoms): 320 to 394 s each on 16 vCPUs (AMD EPYC 9755, Intel Xeon 6975P-C).", "screened hybrid single point in our DFT code (108 atoms): 218 s on 32 vCPUs (AMD EPYC).", "screened hybrid single point with a search for a lower electronic state in our DFT code, 4 runs (108 atoms): 72 to 100 s each on one H100.", "rev-vdW-DF2 single point in our DFT code (108 atoms): 20 s on 16 vCPUs (AMD EPYC).", "rev-vdW-DF2 relaxation with a search for a lower electronic state in our DFT code, 4 runs (108 atoms): 238 to 371 s each on 16 vCPUs (AMD EPYC 9755, Intel Xeon 6975P-C).", "r²SCAN+rVV10 spin–orbit single point in our DFT code (108 atoms): 127 s on 32 vCPUs (Intel Xeon).", "r²SCAN+rVV10 spin–orbit single point with a search for a lower electronic state in our DFT code, 4 runs (108 atoms): 28 to 41 s each on one H100."]}